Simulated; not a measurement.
{"formula": "In3IBr2", "space_group": "I4/mmm", "property": "effective masses", "method": {"name": "r²SCAN+rVV10 without spin–orbit coupling or phonons, as the bare bands' conductivity masses, averaged over each edge's carriers at 300 K", "program": "The DFT code and BoltzTraP2 26.3.1", "known_error": "In our tests against HSE06 with spin–orbit coupling, r²SCAN's mean masses were 8% off for the electrons of 12 semiconductors and 13% off for the holes of nine, which were mostly too light."}, "notes": ["A carrier's mass is the harmonic mean over directions.", "The distance to the next band is the least at one k-point, among the states within 0.1 eV of the edge.", "Spin–orbit coupling on its heavy atoms can change the masses markedly.", "Coordinates of k are in the reciprocal axes of the conventional cell."], "caution": "The crystal's structure or ground state is in some doubt; see the notes after the results.", "values": {"electron_mass_mₑ": 0.31, "electron_masses_by_direction_mₑ": {"in the ab plane": 0.32, "along c": 0.3}, "electron_density_of_states_mass_mₑ": 0.76, "effective_density_of_conduction_states_at_300_K_per_cm3": 1.7e+19, "conduction_bottom_at": "zone-boundary point k = (0.5, 0, 0.5)", "distance_to_the_next_conduction_band_eV": 0.37, "hole_mass_mₑ": 0.27, "hole_masses_by_direction_mₑ": {"in the ab plane": 0.2, "along c": 0.87}, "hole_density_of_states_mass_mₑ": 0.74, "effective_density_of_valence_states_at_300_K_per_cm3": 1.6e+19, "valence_top_at": "zone-boundary point k = (0.5, 0, 0.5)", "distance_to_the_next_valence_band_eV": 0.77}, "structure": {"cell": {"a": 4.722, "c": 19.942}, "sites": [["In", "2a", 0, 0, 0], ["In", "4e", 0, 0, 0.3282], ["I", "2b", 0, 0, 0.5], ["Br", "4e", 0, 0, 0.1639]], "relaxed_in": "r²SCAN+rVV10", "starting_structure": "a calculated one from the Alexandria database"}, "ground_state": {"method": "r²SCAN+rVV10", "program": "dft", "energy_above_hull_meV_per_atom": 82, "magnetic_order": "none"}, "notes_on_the_results": {"notes": ["The remaining notes are on the crystal's structure and ground state.", "At its size, the gap in r²SCAN+rVV10 is typically 20 to 40% too narrow, by our tests, and can be under half the real one."]}, "run_times": {"this_property": ["r²SCAN+rVV10 single point with band energies, 2 runs (6 atoms, 75 k-points): 11 s (bands at 30 k-points) and 14 s (bands at 104 k-points) on 4 vCPUs (Intel Xeon).", "r²SCAN+rVV10 single point with band energies, 4 runs (6 atoms, 75 k-points): from 8 s (bands at 258 k-points) to 11 s (bands at 320 k-points) on 16 vCPUs (Intel Xeon), summing to 40 s.", "BoltzTraP2, band interpolation and Boltzmann transport (6 atoms, 3 bands, 514 irreducible k-points): 12 s on 4 vCPUs (AMD EPYC).", "Together these used 13 vCPU-minutes."]}}